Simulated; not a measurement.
{"formula": "C12H11Br4NO2", "space_group": "P2_1", "property": "effective masses", "method": {"name": "r²SCAN+rVV10 without spin–orbit coupling or phonons, as the bare bands' conductivity masses, averaged over each edge's carriers at 300 K", "program": "The DFT code and BoltzTraP2 26.3.1"}, "notes": ["A carrier's mass is the harmonic mean over directions.", "The distance to the next band is the least at one k-point, among the states within 0.1 eV of the edge.", "A density-of-states mass gives the effective density of states at 300 K, and can lie under the conductivity mass where a band isn't parabolic.", "Coordinates of k are in the reciprocal axes of the conventional cell.", "The remaining notes are on the crystal's structure and ground state.", "In a crystal of molecules, the gap in r²SCAN+rVV10 was typically 35 to 45% narrower than by G₀W₀ in our tests."], "caution": "Some of these results are doubtful; see the notes after them.", "structure": {"cell": {"a": 6.164, "b": 13.247, "c": 9.092, "beta": 106.71}, "sites": [["C", "2a", 0.006, 0, 0.2611], ["C", "2a", 0.1134, 0.3876, 0.3556], ["C", "2a", 0.1967, 0.0581, 0.2246], ["C", "2a", 0.205, 0.2053, 0.359], ["C", "2a", 0.2494, 0.0206, 0.0825], ["C", "2a", 0.2845, 0.3143, 0.3543], ["C", "2a", 0.3202, 0.7733, 0.4581], ["C", "2a", 0.3751, 0.1276, 0.4586], ["C", "2a", 0.3676, 0.7325, 0.3167], ["C", "2a", 0.3928, 0.6645, 0.4513], ["C", "2a", 0.4632, 0.3469, 0.2774], ["C", "2a", 0.4763, 0.8489, 0.5527], ["H", "2a", 0.0216, 0.5237, 0.6308], ["H", "2a", 0.0456, 0.9196, 0.2685], ["H", "2a", 0.0569, 0.2088, 0.4024], ["H", "2a", 0.0962, 0.0164, -0.0139], ["H", "2a", 0.1507, 0.5109, 0.831], ["H", "2a", 0.1429, 0.7864, 0.4489], ["H", "2a", 0.2621, 0.6074, 0.4385], ["H", "2a", 0.2953, 0.0927, 0.5395], ["H", "2a", 0.3224, 0.9451, 0.1036], ["H", "2a", 0.3701, 0.0709, 0.0533], ["H", "2a", 0.4687, 0.9228, 0.4996], ["O", "2a", 0.1427, 0.1637, 0.2093], ["O", "2a", 0.4004, 0.055, 0.3496], ["N", "2a", 0.0192, 0.9468, 0.6338], ["Br", "2a", 0.1197, 0.714, 0.1338], ["Br", "2a", 0.3619, 0.2737, 0.7341], ["Br", "2a", 0.3926, 0.7518, 0.8218], ["Br", "2a", 0.411, 0.4741, 0.171]], "relaxed_in": "r²SCAN+rVV10", "starting_structure": "a measured one from the Crystallography Open Database"}, "values": {"electron_mass_mₑ": 2.8, "electron_masses_by_direction_mₑ": {"at 6° from [10−1]": 2.0, "along b": 2.2, "at 16° from [101]": 8.1}, "electron_density_of_states_mass_mₑ": 3.6, "effective_density_of_conduction_states_at_300_K_per_cm3": 1.7e+20, "conduction_bottom_at": "zone-boundary point k = (0.5, 0, 0)", "distance_to_the_next_conduction_band_eV": 0.01, "hole_mass_mₑ": 19, "hole_masses_by_direction_mₑ": {"along b": 14, "along c": 17, "normal to the bc plane": 31}, "hole_density_of_states_mass_mₑ": 13, "effective_density_of_valence_states_at_300_K_per_cm3": 1.2e+21, "valence_top_at": "near k = (0.41, 0, −0.64)", "distance_to_the_next_valence_band_eV": 0.0}, "ground_state": {"method": "r²SCAN+rVV10", "program": "dft", "energy_above_hull_meV_per_atom": 377, "magnetic_order": "none"}, "notes_on_the_results": {"notes": ["A check of the slopes at some points suggests that the interpolation makes the holes about 12% too heavy."], "on_the_method": {"known_error": "We have no test on crystals of molecules or on bands as narrow as its holes', whose masses depend strongly on the functional, and whose real carriers often hop as small polarons."}}, "run_times": {"this_property": ["r²SCAN+rVV10 single point with band energies, 7 runs (60 atoms, 12 k-points): from 20 s (bands at 2 k-points) to 4.5 min (bands at 320 k-points) on 16 vCPUs (Intel Xeon), summing to 18 min.", "BoltzTraP2, band interpolation and Boltzmann transport (60 atoms, 9 bands, 679 irreducible k-points): 12 s on 4 vCPUs (AMD EPYC).", "Together these used 4.8 vCPU-hours."]}}